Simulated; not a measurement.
{"formula": "Nb6Mo5Rh", "space_group": "Immm", "property": "optical response and colour of a metal", "method": {"name": "r²SCAN", "program": "dft", "known_error": "In our tests on 21 metals, its reflectance near 633 nm missed the measured one by 4 percentage points in the median, but by 19 to 28 in copper, TiN and AuAl₂, and in an earlier test by 38 in VN."}, "notes": ["The spectrum is that of independent particles, without local fields or spin–orbit coupling. The free electrons' damping isn't calculated, but taken as 0.1 eV. The transitions between bands are smeared by 0.1 eV, and their lifetimes, which would smooth peaks and dips, are left out.", "A reflectance is a flat surface's at normal incidence, and the colour is that of its mirror reflection in daylight. They and ε are means over polarisations. The film is free-standing and has that mean ε, and the sunlight is AM1.5G. The sphere is far smaller than the wavelength, and a value for a range is a mean over photon energy.", "The lowest plasmon is taken as the first energy at which ε₁ rises through zero with an ε₂ under 2, or under 5 if that zero is sharp. The strongest peak of energy loss can lie far higher. Over 8 eV ε₁ often grazes zero, so the plasmon can be many eV wide, and another zero could have counted. Its energy hasn't been tested against measurement."], "values": {"unscreened_plasma_energy_of_free_electrons_eV": 5.45, "least_unscreened_plasma_energy_over_polarisations_eV": 5.15, "polarisation_of_plasmon_and_onset": "along b", "lowest_plasmon_eV": 10.81, "interband_onset_eV": null, "reflectance_percent": {"450 nm": 56, "550 nm": 62, "633 nm": 67, "650 nm": 68}, "permittivity_at_633_nm": {"ε1": -11, "ε2": 32}, "interband_ε2": {"0.5 eV": 123, "0.75 eV": 70, "1 eV": 48, "1.25 eV": 43, "1.5 eV": 43, "2 eV": 30, "3 eV": 22, "5 eV": 19}, "plasmonic_quality_−ε1/ε2_at_633_nm": 0.34, "colour_CIELAB": {"L*": 83, "a*": 3, "b*": 5, "C*": 6}, "sunlight_absorbed_by_an_opaque_piece_percent": 33, "daylight_through_a_10_nm_film_percent": 16, "width_of_hyperbolic_range_eV": 0.0, "absorption_of_a_small_sphere_in_water_um2_per_um3": {"400 to 700 nm": 11, "700 to 1350 nm": 3.2}, "mean_interband_ε2_from_800_to_2500_nm": 59}, "structure": {"cell": {"a": 4.539, "b": 6.414, "c": 13.634}, "sites": [["Nb", "4g", 0, 0.2464, 0], ["Nb", "8l", 0, 0.2517, 0.3324], ["Mo", "2b", 0, 0.5, 0.5], ["Mo", "4i", 0, 0, 0.1668], ["Mo", "4j", 0.5, 0, 0.3359], ["Rh", "2c", 0.5, 0.5, 0]], "relaxed_in": "r²SCAN", "starting_structure": "a calculated one from the Alexandria database"}, "ground_state": {"method": "r²SCAN", "program": "dft", "energy_above_hull_meV_per_atom": 0, "magnetic_order": "none"}, "notes_on_the_results": {"notes": ["The free electrons' plasma energy is 5.45 eV (5.1 along a, 5.8 along b and 5.4 along c). The plasmon is given for light polarised along b, where the crystal conducts best. That polarisation's ε₁ first rises through zero at 3.26 eV, but with an ε₂ of 20 that is too damped to count as a plasmon. The lowest zero that is sharp, or has little loss, is the plasmon at 10.81 eV.", "For light polarised along b, the ε₂ of the transitions between bands is already over 1 at 0.3 eV, the lowest energy that is looked at, so no onset is given. A clear window, in which it stays under 1 just above the plasmon, is looked for only where the plasmon lies under 5 eV.", "The absorption of a small sphere of it in water has no strong, clear peak between 0.5 and 5 eV, but rises to 27 μm² per μm³ by 5 eV. The sphere's plasmon needs ε₁ near −3.5 and a small ε₂.", "From 2.62 eV to 3.25 eV, ε₁ is negative for one polarisation and positive for another, and that is the widest of several such stretches. But to count as hyperbolic it has to be larger in size than ε₂ in both, and no such range is 0.05 eV wide. Within that stretch it comes nearest at 2.92 eV, where ε is 0.72 + 22i along a, −0.97 + 21i along b and −0.77 + 22i along c."]}, "run_times": {"this_property": ["r²SCAN single point with independent-particle optics (12 atoms, 320 k-points, 160-point k-mesh for the optics, 204 bands, k·p interpolation between the k-points): 4.1 min on 4 vCPUs (AMD EPYC)."]}}